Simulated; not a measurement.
{"formula": "Tl2HgUBr6", "space_group": "P1", "property": "magnetic ground state among collinear orders", "method": {"name": "r²SCAN+U (U = 1 eV on uranium)", "program": "dft", "known_error": "On oxides and halides of Ce and uranium we have tested it on only two measured magnets, which are too few to give its error."}, "notes": ["The moments are spins alone, and a site's is that within a sphere whose radius is about 0.4 of its atom's shortest bond.", "The values with spin–orbit coupling rest on a further run, with no atom moved and the spins started along c. All the others leave it out. A small change in an actinide's spin doesn't show that the coupling matters little.", "The moments on uranium are the spins alone, without the orbital moment, which opposes the spin and is usually as large or larger. The real moments on uranium, and their order, may be quite different, or they may vanish.", "In our tests on UO₂, CeO₂ and CeF₃, the gap in r²SCAN+U was about 1 to 3 eV too narrow (against the measured gaps in Chen and Kaltsoyannis, J. Phys. Chem. C 126, 11426, 2022; Lukens et al., Chemical Science, 2023; and Itoh et al., Journal of Luminescence, 2009).", "With spin–orbit coupling a gap in r²SCAN+U is usually too narrow, so it needn't be nearer the real one than the gap without."], "caution": "Some of these results are doubtful; see the notes after them.", "values": {"magnetic_order": "ferromagnetic", "kind_of_order_is_decided_in_this_method": false, "net_moment_μB_per_formula_unit": 2.0, "magnetisation_T": 0.056, "site_moments_μB": {"U": 1.97}, "with_spin_orbit": {"sizes_of_spin_moments_μB": {"U": 1.84}, "net_spin_moment_μB_per_formula_unit": 1.9}, "without_it_on_the_same_k_points": {"sizes_of_spin_moments_μB": {"U": 1.97}, "net_spin_moment_μB_per_formula_unit": 2.0}, "list_of_orders": [{"order": "spins opposed in none of the U–U pairs at 7.35 Å, all at 8.03 Å and none at 8.70 Å", "energy_meV_per_magnetic_atom": -0.1}, {"order": "spins opposed in all of the U–U pairs at 7.35 Å, none at 8.03 Å and none at 8.70 Å", "energy_meV_per_magnetic_atom": 0.0}, {"order": "spins opposed in all of the U–U pairs at 7.35 Å, none at 8.03 Å and all at 8.70 Å", "energy_meV_per_magnetic_atom": 0.0}, {"order": "spins opposed in all of the U–U pairs at 7.35 Å, all at 8.03 Å and all at 8.70 Å", "energy_meV_per_magnetic_atom": 0.0}, {"order": "parallel spins", "energy_meV_per_magnetic_atom": 0}]}, "structure": {"cell": {"a": 7.351, "b": 8.03, "c": 8.698, "alpha": 66.78, "beta": 65.7, "gamma": 68.49}, "sites": [["Tl", "1a", 0, 0, 0], ["Tl", "1a", 0.4204, 0.4198, 0.5898], ["Hg", "1a", 0.1807, 0.1389, 0.5351], ["U", "1a", 0.656, 0.6169, 0.0408], ["Br", "1a", 0.0566, 0.6614, 0.8497], ["Br", "1a", 0.2494, 0.6004, 0.235], ["Br", "1a", 0.5121, 0.9684, 0.831], ["Br", "1a", 0.6292, 0.7846, 0.2803], ["Br", "1a", 0.7005, 0.4232, 0.8174], ["Br", "1a", 0.8025, 0.2726, 0.2654]], "relaxed_in": "r²SCAN+U (U = 1 eV on uranium)", "starting_structure": "a calculated one from the Alexandria database"}, "ground_state": {"method": "r²SCAN+U", "program": "dft", "energy_above_hull_meV_per_atom": 69}, "notes_on_the_results": {"notes": ["By their coarse meshes of k-points, the list's energies can be several meV off.", "The crystal's relaxation moved far from the starting structure.", "The crystal's relaxation began in space group R3 with 10 atoms in the primitive cell, and didn't keep that symmetry.", "The magnetic order is undecided, since the lowest states are too close to rank with confidence. One of them has opposed spins and no net moment, and the values are for another. The spins lie 7.4 Å or more apart and hardly couple, so they would be paramagnetic at all but the lowest temperatures.", "This is the lowest state found from 13 collinear starts. The list's distances and energies, per U, are from rougher runs with fewer k-points, on the structure relaxed from parallel spins. With the full k-points, and relaxed only where that promised a gain, the best other state lies within 0.1 meV per U of it. The gap depends on the order: in r²SCAN+U and on the same k-points, another state, with opposed spins and no net moment, has a gap that is 0.08 eV wider. The list leaves out further states, from 0.0 up.", "The electrons with a U may settle in several states, and this is the lowest that a search found in this cell. The orbitals with a U have less symmetry than the starting structure, and the atoms were free to follow. An order of f orbitals can distort a crystal far more here than it really does."]}}